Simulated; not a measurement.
{"formula": "SrAl2", "space_group": "Fd-3m", "property": "phonon spectrum", "method": {"name": "harmonic phonons by finite displacements in r²SCAN", "program": "The DFT code for the forces and phonopy 4.13 for the interpolation, with our own scripts for the force constants and sums", "known_error": "In our tests on crystals that r²SCAN makes metals without moments, the entropy at 298 K was typically 2% from the measured one and at worst 13% too low (13 crystals), the highest optical frequency at Γ, without any longitudinal shift, typically 4% and at worst 14% (14), and the zone's boundary wasn't tested."}, "notes": ["The force constants are from frozen waves at 6 distinct wavevectors, on a superlattice that is at least 16 Å across.", "The electrons are smeared by 0.15 eV, which weakens any anomaly that comes from the Fermi surface.", "The sums over the modes are given whether or not the crystal survives to each temperature, and leave out anharmonicity, thermal expansion and the electrons' part.", "The k-points can move a metal's low modes far: in our tests a denser mesh raised one by half in one metal, and made a large imaginary one real in another.", "An instability that the Fermi surface causes between the calculated wavevectors could be missed, as could a weak one to a uniform strain.", "The Debye temperature is that of a Debye spectrum with the same mean frequency, and can lie far from the usual one, which rests on the sound waves.", "The dispersion's lines are in the reciprocal axes of the conventional cell, and run from Γ up to the wave that doubles the primitive cell. A point with * is interpolated, which is least sure for the lowest branches, and can make a real mode imaginary.", "The remaining notes are on the crystal's structure and ground state.", "A real form can lie above another if it is made at high pressure or temperature. DFT can also misrank two forms, as r²SCAN puts rutile above anatase, and hcp Co above bcc."], "caution": "The crystal's structure or ground state is in some doubt; see the notes after the results.", "values": {"has_imaginary_modes": false, "highest_frequency_cm-1": 289, "optical_frequencies_at_gamma_cm-1": [134, 134, 134, 157, 157, 157, 193, 193, 207, 207, 207, 220, 220, 220, 289], "frequencies_at_zone_boundary_cm-1": {"L": [98, 98, 105, 105, 110, 133, 150, 150, 197, 200, 206, 207, 207, 209, 209, 213, 213, 257], "X": [101, 101, 114, 114, 114, 114, 153, 153, 194, 194, 202, 202, 213, 213, 219, 219, 229, 229]}, "dispersion_cm-1": {"(ζ, 0, 0)": {"ζ = 0": [0, 0, 0, 134, 134, 134, 157, 157, 157, 193, 193, 207, 207, 207, 220, 220, 220, 289], "ζ = 1/4*": [34, 34, 54, 129, 130, 130, 154, 154, 158, 190, 195, 206, 206, 206, 217, 217, 218, 280], "ζ = 1/2": [67, 67, 99, 118, 122, 122, 150, 150, 164, 187, 198, 205, 206, 206, 215, 215, 215, 260], "ζ = 3/4*": [92, 92, 112, 116, 116, 116, 152, 152, 180, 193, 199, 205, 209, 209, 218, 218, 218, 242], "ζ = 1": [101, 101, 114, 114, 114, 114, 153, 153, 194, 194, 202, 202, 213, 213, 219, 219, 229, 229]}, "(ζ, ζ, 0)": {"ζ = 0": [0, 0, 0, 134, 134, 134, 157, 157, 157, 193, 193, 207, 207, 207, 220, 220, 220, 289], "ζ = 1/4*": [46, 48, 77, 123, 127, 128, 149, 153, 162, 191, 195, 204, 206, 207, 213, 216, 217, 272], "ζ = 1/2": [85, 86, 110, 113, 119, 130, 142, 162, 175, 194, 200, 201, 205, 206, 210, 213, 214, 249], "ζ = 3/4*": [100, 101, 109, 110, 116, 125, 143, 165, 197, 198, 199, 201, 205, 208, 209, 214, 217, 234], "ζ = 1": [101, 101, 114, 114, 114, 114, 153, 153, 194, 194, 202, 202, 213, 213, 219, 219, 229, 229]}, "(ζ, ζ, ζ)": {"ζ = 0": [0, 0, 0, 134, 134, 134, 157, 157, 157, 193, 193, 207, 207, 207, 220, 220, 220, 289], "ζ = 1/8*": [29, 29, 49, 129, 131, 131, 154, 154, 159, 193, 193, 205, 207, 207, 217, 217, 218, 282], "ζ = 1/4*": [58, 58, 91, 122, 124, 124, 149, 149, 168, 195, 195, 203, 208, 208, 214, 214, 214, 268], "ζ = 3/8*": [83, 83, 110, 114, 114, 126, 149, 149, 183, 201, 201, 205, 208, 209, 209, 212, 212, 259], "ζ = 1/2": [98, 98, 105, 105, 110, 133, 150, 150, 197, 200, 206, 207, 207, 209, 209, 213, 213, 257]}}, "density_of_states": {"bin_width_cm-1": 20, "percent_of_modes": [0, 0, 1, 2, 7, 16, 7, 10, 4, 11, 37, 2, 3, 1, 0]}, "mean_frequency_cm-1": 168, "mean_frequency_by_element_cm-1": {"Sr": 118, "Al": 193}, "debye_temperature_of_the_mean_frequency_K": 322, "widest_gap_cm-1": 7, "branch_groups": [{"branches": 6, "range_cm-1": [0, 134], "kinetic_energy_percent": {"Sr": 86, "Al": 14}}, {"branches": 12, "range_cm-1": [141, 289], "kinetic_energy_percent": {"Al": 93}}], "zero_point_energy_meV_per_atom": 31.2, "vibrational_free_energy_meV_per_atom": {"50 K": 31, "100 K": 28, "200 K": 10, "298 K": -18, "600 K": -149, "1000 K": -381}, "vibrational_entropy_J_per_K_mol_atoms": {"50 K": 2.4, "100 K": 9.8, "200 K": 23.2, "298 K": 32.3, "600 K": 49.2, "1000 K": 61.8}, "isochoric_heat_capacity_J_per_K_mol_atoms": {"50 K": 6.1, "100 K": 15.7, "200 K": 22.0, "298 K": 23.5, "600 K": 24.6, "1000 K": 24.8}, "isochoric_specific_heat_at_298_K_J_per_g_K": 0.498, "mean_on_site_force_constant_N_per_m": {"Sr": 77, "Al": 61}, "rms_displacement_along_one_axis_at_298_K_Å": {"Sr": 0.089, "Al": 0.099}, "rms_displacement_along_one_axis_at_0_K_Å": {"Sr": 0.042, "Al": 0.059}}, "structure": {"origin_choice": 2, "cell": {"a": 8.262}, "sites": [["Sr", "8a", 0.125, 0.125, 0.125], ["Al", "16d", 0.5, 0.5, 0.5]], "relaxed_in": "r²SCAN", "starting_structure": "a calculated one from the Materials Project"}, "ground_state": {"method": "r²SCAN", "program": "dft", "energy_above_hull_meV_per_atom": 16, "magnetic_order": "none"}, "notes_on_the_results": {"notes": ["The zone's boundary is listed only where a wave doubles the cell. The softest mode there has 93% of its kinetic energy on Sr, and moves the atoms mostly across the wavevector. Sr moves furthest.", "The remaining notes are on the crystal's structure and ground state.", "The crystal lies 16 meV per atom above another structure of this formula, one from the Materials Project in space group Imma."]}, "run_times": {"this_property": ["r²SCAN single point (6 atoms, 864 k-points): 12 s on 4 vCPUs (AMD EPYC).", "r²SCAN single point, 14 runs: from 10 s (6 atoms, 864 k-points) to 63 s (24 atoms, 216 k-points) on 16 vCPUs (AMD EPYC), summing to 8.3 min.", "phonopy, phonon spectrum and thermal properties from given force constants (6 atoms): 2 s on 4 vCPUs (AMD EPYC).", "phonopy, phonon density of states from given force constants (6 atoms): 2 s on 4 vCPUs (AMD EPYC).", "phonopy, phonon dispersion from given force constants (6 atoms): 1 s on 4 vCPUs (AMD EPYC).", "Together these used 2.2 vCPU-hours."]}}